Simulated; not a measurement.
{"series": "Knocking Zn, kicked with any ligands of its own, off a rearranged form of amorphous InGaZnO₄ with OH, along the normal, after a modification (added HCl)", "what_changes": "the coverage, and with it the site", "about": "These values are gathered from the members' own records, and the series may have further members that aren't given here. A pair of members is compared in the methods that have both. The methods disagree on it if two put it in opposite orders, each by more than any stated margin, and it's otherwise too close to tell if one is within that margin. Signs are counted likewise. A percentage is null where the mean size is within the margin. Agreement between methods doesn't show that they're right.", "quantities": [{"quantity": "the least kick that takes it off, in eV", "methods_and_checks": ["Molecular dynamics in r²SCAN in VASP, on few k-points, with each threshold found to within 3%. Where surfaces are compared, each has one site, chosen for its few bonds to the host, and beside a foreign atom if any is. It needn't be the easiest site. A group's atoms all get the same velocity, and the threshold for a recoil of just one of them could be quite different. A sample was searched again in other functionals. Three thresholds in r²SCAN were checked against electron-beam damage. A threshold's largest part is the energy to free an atom, which was checked by 24 elements' cohesive energies, without zero-point or spin–orbit terms. In r²SCAN those are a mean of 0.36 eV (6%) off, and the differences between elements 0.51 eV (25%), of which 94% have the right sign. The three thresholds meet the marks that were set beforehand, and those differences miss theirs, of 20%. Neither check has a surface of this sort, so it's unchecked."], "members": [{"member": "none: Zn from atom 78, with 4 bonds to O", "note": "ZnO(OH) leaves. Its own record lists doubts.", "r²SCAN": 14.6}, {"member": "1 in the cell, or 0.9 per nm²: Zn(OH₂) from atom 68, with 3 bonds to O", "note": "Zn(OH)₂ leaves. Its own record lists doubts.", "r²SCAN": 10.7}, {"member": "4 in the cell, or 3.4 per nm²: ZnCl from atom 99, with 2 bonds to O", "note": "ZnCl(OH) leaves. Its own record lists doubts.", "r²SCAN": 4.98}, {"member": "6 in the cell, or 5.2 per nm²: ZnCl from atom 95, with 3 bonds to Cl and O", "note": "ZnCl₂ leaves. Its own record lists doubts.", "r²SCAN": 4.11}, {"member": "8 in the cell, or 6.9 per nm²: ZnCl₂ from atom 78, with 2 bonds to Cl", "note": "Its own record lists doubts.", "r²SCAN": 2.77}]}, {"quantity": "the frozen removal energy, in eV", "methods_and_checks": ["In VASP, on few k-points. The energy to take the kicked atoms far away with every atom frozen, theirs and the slab's, as single points on the r²SCAN structure. The slab and the free atoms are each neutral, and each the lowest that a few starting spins led to. The other methods start from r²SCAN's electronic states, and only rVV10 has long-range dispersion. Nothing relaxes, so it's more than a desorption energy. It can't be measured."], "members": [{"member": "none: Zn from atom 78, with 4 bonds to O", "note": "Its own record lists doubts.", "r²SCAN": 8.35, "r²SCAN+rVV10": 8.55, "PBEsol": 8.04, "RPBE": 6.5, "HSE06": 8.38}, {"member": "1 in the cell, or 0.9 per nm²: Zn(OH₂) from atom 68, with 3 bonds to O", "note": "Its own record lists doubts.", "r²SCAN": 9.57, "r²SCAN+rVV10": 9.94, "PBEsol": 9.11, "RPBE": 7.42, "HSE06": 9.62}, {"member": "4 in the cell, or 3.4 per nm²: ZnCl from atom 99, with 2 bonds to O", "note": "Its own record lists doubts.", "r²SCAN": 6.15, "r²SCAN+rVV10": 6.41, "PBEsol": 5.96, "RPBE": 4.82, "HSE06": 6.26}, {"member": "6 in the cell, or 5.2 per nm²: ZnCl from atom 95, with 3 bonds to Cl and O", "note": "Its own record lists doubts.", "r²SCAN": 6.12, "r²SCAN+rVV10": 6.36, "PBEsol": 5.99, "RPBE": 4.83, "HSE06": 6.19}, {"member": "8 in the cell, or 6.9 per nm²: ZnCl₂ from atom 78, with 2 bonds to Cl", "note": "Its own record lists doubts.", "r²SCAN": 3.17, "r²SCAN+rVV10": 3.46, "PBEsol": 3.12, "RPBE": 2.05, "HSE06": 2.83}], "agreement": {"margin": 0.1, "all methods": {"on_each_member's_sign": {"agree": 5, "disagree": 0}, "on_each_pair's_order": {"agree": 9, "disagree": 0, "too_close_to_tell": 1}}, "r²SCAN+rVV10 against r²SCAN": {"on_each_member's_sign": {"agree": 5, "disagree": 0}, "on_each_pair's_order": {"agree": 9, "disagree": 0, "too_close_to_tell": 1}, "mean_difference": 0.272, "mean_absolute_difference_as_percent_of_the_mean_size": 4.1, "mean_absolute_difference_in_changes_between_members_as_percent_of_their_mean_size": 2.6}, "PBEsol against r²SCAN": {"on_each_member's_sign": {"agree": 5, "disagree": 0}, "on_each_pair's_order": {"agree": 9, "disagree": 0, "too_close_to_tell": 1}, "mean_difference": -0.228, "mean_absolute_difference_as_percent_of_the_mean_size": 3.4, "mean_absolute_difference_in_changes_between_members_as_percent_of_their_mean_size": 6.7}, "RPBE against r²SCAN": {"on_each_member's_sign": {"agree": 5, "disagree": 0}, "on_each_pair's_order": {"agree": 9, "disagree": 0, "too_close_to_tell": 1}, "mean_difference": -1.55, "mean_absolute_difference_as_percent_of_the_mean_size": 23.2, "mean_absolute_difference_in_changes_between_members_as_percent_of_their_mean_size": 17.4}, "HSE06 against r²SCAN": {"on_each_member's_sign": {"agree": 5, "disagree": 0}, "on_each_pair's_order": {"agree": 9, "disagree": 0, "too_close_to_tell": 1}, "mean_difference": -0.016, "mean_absolute_difference_as_percent_of_the_mean_size": 1.8, "mean_absolute_difference_in_changes_between_members_as_percent_of_their_mean_size": 6.3}}}]}